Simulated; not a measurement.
{"property": "capture of carriers at a defect's level", "host": "α-quartz SiO₂", "formula": "SiO2", "space_group": "P3_221", "defect": "Tc on a site of Si", "symbol": "Tc_Si", "level": "(-2/-3)", "method": "Every value is calculated by DFT, and not measured, in our plane-wave PAW DFT code. Each is under its method's name: the screened hybrid HSE06; DD-r²SCAN, which is r²SCAN with a share of 1/ε∞ = 0.417 of unscreened exact exchange; the middle-range hybrid HISS; or plain r²SCAN, whose gap is too narrow. The cell has 144 sites, on r²SCAN's lattice, with one mean-value k-point and smooth cutoffs centred on 510 eV (HSE06 and HISS) and 540 eV (DD-r²SCAN and r²SCAN). Each charge's start came from a search of many sites, shapes and spins in r²SCAN and HSE06. HSE06 relaxed those starts. To find two states that a downhill path joins, one charge's structure is then given the other charge and relaxed. Each method relaxed both states at those spins, and followed each along the line through the minima, with closed shells kept unpolarised. Lower electronic states were searched for at both minima's structures, and not at the other points. The points take a looser SCF tolerance than the default, which moved a test's energy by under 0.2 meV. Where the carrier leaves its orbital on the defect, the difference of the two curves is extended as a straight line. Levels have Kumagai and Oba's correction (Phys. Rev. B 89, 195205), and count from that method's own band edges. The ions beyond the cell are added, as a second vibration that a point charge displaces, to the relaxation energies, Huang–Rhys factors, light, barriers and cross-sections. Cross-sections follow Alkauskas, Yan and Van de Walle (Phys. Rev. B 90, 075202), on each method's anharmonic curves. All take HSE06's electron–phonon coupling with the bands within 26 meV of the edge, uncorrected for the cell's charge, and a point charge's Sommerfeld factor at HSE06's harmonic mean mass. That analysis is by our own code. There is no spin–orbit coupling, dispersion term, vibrational entropy or narrowing of the gap by vibrations.", "lab_check": {"result": "This kind missed most of the marks that were set before it was compared with measurements. Only its levels passed. The figures are HSE06's, mostly for Si, Ge and GaN, and no gate oxide or silicon nitride was checked.", "levels": "Passed in HSE06 and DD-r²SCAN, and missed in the other two. 55 of 57 were found, and missed by 0.13 eV on average (10% of the gap), and by up to 0.67. DD-r²SCAN's missed by 0.13, HISS's by 0.18 and r²SCAN's by 0.28. Differences within a host missed by 0.14 eV, which is 90% of their mean size, though those over 0.2 eV had the right sign in 93% of pairs. The only three in oxides (Ga₂O₃ and ZnO) were all about 0.4 eV too shallow (34 to 71% of their depth). HSE06's gaps of GaN and AlN are 8% too narrow, and the other hybrids' 5 to 16% too wide. Oxides' gaps may be further off.", "relaxation_energies": "Missed. 20 were too large by 0.17 eV on average (53% of the measured mean), as an offset and not a factor, and the other hybrids' were larger still. In GaN about 0.07 eV of that comes from how the measured ones are defined. Changes within a host were good to 28%, and those over 0.1 eV had the right sign in 96% of pairs. Ten phonon energies were 37% too low, largely as they leave out the ions beyond the cell.", "light": "Missed. All 16 energies were too low, by 0.45 eV on average (17%; DD-r²SCAN's missed by 12% and HISS's by 11%) and by up to 1.3 in ZnO, though changes over 0.2 eV within a host all had the right sign. Ten widths in GaN were within 11% on average, but their order was unreliable.", "cross_sections": "Missed badly. 30 of 44 got a value. The 16 that release under three times their relaxation energy were off by a median factor of 10, and by up to 10⁵. The other 14 were off by a median factor of about 6,000, and by up to 10¹⁰ or more, nearly all too low, as were all 7 at attractive centres.", "barriers": "Missed. The cross-sections' own had a value for only 11, which missed by 0.02 eV on average, or as much as their size. Of the 16 classical barriers on the curves, 8 were under 0.1 eV, and the rest were 0.12 to 2.3 eV. So a high barrier or a small cross-section here doesn't show that the real capture is slow."}, "known_error": "A random sample, of 69 levels of 25 defects, was repeated in HSE06 in a cell about twice as large, at one k-point. In gaps over 2 eV the levels moved by 0.3% of the gap on average, the relaxation energies by 1.5% of their mean and the barriers by 5% of theirs. In narrower gaps those were 1.3%, 7% and 27%, the last mostly in a few cases. Cross-sections typically moved under twofold, but at worst by over 10⁵ (in Ge). By the later, fuller set of those repeats, about one in nine distances between the minima, and one in seven Huang–Rhys factors, moved by 10% or more. Searching 26 crossings in all coordinates changed their barriers by about 20% of their mean, and lowered 5 by over 0.1 eV. In a small cell, VASP's HSE06 repeated 172 sums of the two relaxation energies to 0.3% of their mean in the wider gaps, and to 0.5% in the narrower. In one more it ended in another electronic state, and was 55% higher. A barrier that rests on an extended curve is rough. Searching 47 defects again, with three times the random moves, found a state that was over 0.1 eV lower at 5 of their 154 stable charges (3%), all in oxides.", "definitions": "Q is the mass-weighted distance along the straight line from the higher charge's minimum (x = 0) to the lower's (x = 1). A charge's relaxation energy is its energy at the other's structure above its own minimum. Its phonon energy is from the cell's curvature along Q about that minimum, and its Huang–Rhys factor counts the phonons in its relaxation. A barrier on the curves is the least classical energy at which the two states meet, with the carrier at its band's edge. Tunnelling or a crossing off the line can make a real activation energy far lower, and a repulsive centre's field adds to it. Marcus's is (released − λ)²/4λ, for the mean relaxation energy λ, where the two are within twofold. A capture is inverted if it releases more than the final charge's relaxation energy. Light's energies are vertical ones, between the level and that band's edge. They're given where they lie in the gap and both charges keep the carrier on the defect, and don't show that it glows. A width is at half height, for a Gaussian. It takes one vibration along the line for all those in the cell, and so is narrower than they would give wherever soft and stiff ones both take part. A cross-section is for direct capture by many phonons alone, into one final structure, and is the coefficient over √(3kT/m), with the density-of-states mass. It leaves out capture through excited or hydrogen-like states, other vibrations, Auger capture and light, so a real one can be far larger. The carrier is taken to be in its band, though many oxides trap holes by themselves. A host's atom between the sites, with an empty site beside it, has sometimes just swung aside by about 1 Å, with its bonds whole. A small v is a vacancy.", "notes_with_values_in_HSE06_unless_they_name_another_method": ["Some of these results are doubtful; see the notes after them."], "band_gap_eV": {"HSE06": 7.82, "DD-r²SCAN": 10.58, "HISS": 8.97, "r²SCAN": 6.61}, "level_above_valence_band_eV": {"HSE06": 7.28, "DD-r²SCAN": 8.78, "HISS": 7.9, "r²SCAN": 6.5}, "distance_between_the_minima_u½Å": {"HSE06": 3.99, "DD-r²SCAN": 4.19, "HISS": 4.05, "r²SCAN": 3.84}, "longest_move_of_an_atom_Å": {"HSE06": 0.38, "DD-r²SCAN": 0.42, "HISS": 0.4, "r²SCAN": 0.36}, "part_of_each_relaxation_energy_from_ions_beyond_the_cell_eV": 0.33, "states": [{"charge": -2, "net_spin_μB": 3, "structure_in_HSE06": "One O lies between the sites, with 1 Si at 1.75 Å and 1 Tc at 1.85 Å. One Tc lies 0.71 Å from a 4-fold site of Si, with 4 O at 1.85 to 2.03 Å and 1 Si at 2.46 Å. Those two atoms are 1.85 Å apart.", "relaxation_energy_eV": {"HSE06": 1.44, "DD-r²SCAN": 1.56, "HISS": 1.52, "r²SCAN": 1.34}, "phonon_energy_meV": {"HSE06": 25, "DD-r²SCAN": 25, "HISS": 25, "r²SCAN": 24}, "Huang_Rhys_factor": {"HSE06": 48.0, "DD-r²SCAN": 52.0, "HISS": 50.0, "r²SCAN": 44.0}}, {"charge": -3, "net_spin_μB": 4, "structure_in_HSE06": "One O lies between the sites, with 1 Si at 1.67 Å and 1 Tc at 1.92 Å. One Tc lies about midway between a 4-fold site of Si and a 2-fold site of O, both empty, with 4 O at 1.92 to 2.17 Å and 1 Si at 2.43 Å. Those two atoms are 1.92 Å apart.", "relaxation_energy_eV": {"HSE06": 1.43, "DD-r²SCAN": 1.56, "HISS": 1.52, "r²SCAN": 1.35}, "phonon_energy_meV": {"HSE06": 24, "DD-r²SCAN": 23, "HISS": 24, "r²SCAN": 24}, "Huang_Rhys_factor": {"HSE06": 49.0, "DD-r²SCAN": 55.0, "HISS": 52.0, "r²SCAN": 45.0}}], "electron_capture": {"reaction": "Tc_Si(-2) + e⁻ → Tc_Si(-3)", "centre": "repulsive", "energy_released_eV": {"HSE06": 0.54, "DD-r²SCAN": 1.8, "HISS": 1.08, "r²SCAN": 0.11}, "barrier_on_the_curves_eV": {"DD-r²SCAN": 0.01, "HISS": 0.03}, "Marcus's_barrier_eV": {"HSE06": 0.14, "DD-r²SCAN": 0.01, "HISS": 0.03, "r²SCAN": 0.29}, "emitted_light_eV": {"DD-r²SCAN": 0.24}, "absorbed_light_that_frees_the_carrier_eV": {"HSE06": 1.97, "DD-r²SCAN": 3.35, "HISS": 2.6, "r²SCAN": 1.45}, "doubts_on_the_cross_section": "A point charge overstates the repulsion of so heavy or weakly screened a carrier.", "direct_multiphonon_cross_section_at_300_K_cm²": {"HSE06": "under 1e-24", "DD-r²SCAN": 8e-23, "HISS": 2.9e-23, "r²SCAN": "under 1e-24"}, "in_HSE06": {"coupling_eV_per_u½Å": 0.019, "coupling_taken_at": "Tc_Si(-3)", "Sommerfeld_factor_at_300_K": 1.3e-08}}, "hole_capture": {"reaction": "Tc_Si(-3) + h⁺ → Tc_Si(-2)", "centre": "attractive", "energy_released_eV": {"HSE06": 7.28, "DD-r²SCAN": 8.78, "HISS": 7.9, "r²SCAN": 6.5}, "barrier_rests_on_an_extended_curve_in": "HSE06, DD-r²SCAN, HISS and r²SCAN", "barrier_on_the_curves_eV": {"HSE06": "over 2.5", "DD-r²SCAN": "over 2.5", "HISS": "over 2.5", "r²SCAN": "over 2.5"}, "Marcus's_barrier_eV": {"HSE06": "over 2.5", "DD-r²SCAN": "over 2.5", "HISS": "over 2.5", "r²SCAN": "over 2.5"}, "emitted_light_eV": {"HSE06": 5.85, "DD-r²SCAN": 7.23, "HISS": 6.37, "r²SCAN": 5.16}, "its_width_at_0_K_eV": {"HSE06": 0.6, "DD-r²SCAN": 0.62, "HISS": 0.62, "r²SCAN": 0.59}, "absorbed_light_that_frees_the_carrier_eV": {"DD-r²SCAN": 10.34}, "doubts_on_the_cross_section": "In HSE06 the capture releases over three times its relaxation energy, where one vibration gives far too little, and other routes usually take over. An attractive centre often captures much faster through its hydrogen-like states.", "direct_multiphonon_cross_section_at_300_K_cm²": {"HSE06": "under 1e-24", "DD-r²SCAN": "under 1e-24", "HISS": "under 1e-24", "r²SCAN": "under 1e-24"}, "in_HSE06": {"coupling_eV_per_u½Å": 0.021, "coupling_taken_at": "Tc_Si(-2)", "Sommerfeld_factor_at_300_K": 190.0}}, "agreement_between_methods": {"the_level_lies": {"in the gap's upper half": "HSE06, DD-r²SCAN, HISS and r²SCAN"}, "the_lower_barrier_on_the_curves_is": {"the electron's": "HSE06, DD-r²SCAN, HISS and r²SCAN"}, "the_electron's_capture_is": {"not inverted": "HSE06, HISS and r²SCAN", "inverted": "DD-r²SCAN"}, "the_hole's_capture_is": {"inverted": "HSE06, DD-r²SCAN, HISS and r²SCAN"}, "range_of_λ_among_the_hybrids_as_percent_of_its_mean": 8}, "atoms_in_HSE06": {"orbital_that_takes_the_carrier": "By Löwdin's projections at x = 0.5 and one k-point, which can make like atoms differ, it has 62% on Tc1 (mostly d), 14% on O2 (mostly p), 7% on Si2 (mostly p) and 6% on O1 (mostly p), and 0% on the half of the atoms that is furthest from the defect.", "bonds_and_near_distances_that_change_most_Å_from_-2_to_-3": ["O2–Tc1 1.918 → 2.169", "Si1–O1 1.752 → 1.668", "O1–Tc1 1.851 → 1.922", "O4–Tc1 2.026 → 2.097", "Si1–O6 1.761 → 1.796", "Si3–O2 1.585 → 1.553"], "columns": "atom | place at x = 0, in Å from the defect's middle | move to x = 1, in Å | moments at x = 0 and 1, in μB | Bader charges likewise", "nearest_atoms": ["O1 | 0.06 0.87 0.30 | -0.24 0.03 0.06 | 0.21 0.20 | -1.30 -1.44", "Tc1 | -0.06 -0.87 -0.30 | -0.04 0.01 -0.10 | 2.32 3.21 | 1.77 1.51", "Si1 | 0.03 2.20 1.44 | -0.07 -0.03 0.00 | 0.02 0.02 | 3.35 3.35", "O2 | -1.07 -1.92 0.94 | 0.17 -0.07 0.33 | 0.12 0.13 | -1.42 -1.56", "O3 | 0.01 -2.53 -1.46 | -0.08 -0.07 0.03 | 0.09 0.09 | -1.51 -1.54", "O4 | 1.81 -1.37 0.30 | 0.04 0.08 -0.06 | 0.09 0.09 | -1.52 -1.56", "Si2 | -1.50 0.31 -1.91 | 0.03 0.04 -0.09 | 0.05 0.09 | 2.40 2.23", "Si3 | -2.49 -1.75 1.64 | 0.11 -0.05 0.10 | 0.02 0.03 | 3.34 3.32", "O5 | -0.55 1.01 -3.08 | -0.10 0.05 -0.20 | -0.01 0.01 | -1.68 -1.69", "O6 | 0.01 3.50 2.63 | -0.01 0.03 -0.02 | 0.00 0.00 | -1.66 -1.65"]}, "curves_in_HSE06": {"columns": "x | Q in u½Å | the cell's energy in eV above its own minimum, of Tc_Si(-2) | of Tc_Si(-3). Brackets mark a point that the curve leaves out, as one charge's electrons are changing their state there or before it, and a dash one that wasn't obtained.", "points": ["-1.60 | -6.39 | 2.556 | –", "-1.13 | -4.52 | 1.372 | –", "-0.73 | -2.89 | 0.589 | (2.940)", "-0.35 | -1.39 | 0.140 | 1.971", "0.00 | 0.00 | 0.000 | 1.102", "0.25 | 1.00 | 0.072 | 0.620", "0.50 | 1.99 | 0.285 | 0.274", "0.75 | 2.99 | 0.632 | 0.068", "1.00 | 3.99 | 1.103 | 0.000", "1.36 | 5.42 | 1.970 | 0.134", "1.76 | 7.02 | 3.171 | 0.592", "2.18 | 8.68 | (4.558) | 1.396", "2.62 | 10.43 | – | 2.605"]}, "host_crystal": {"primitive_cell_Å": ["4.9192 0.0000 0.0000", "-2.4596 4.2602 0.0000", "0.0000 0.0000 5.4160"], "supercell_matrix": [[-2, 1, 0], [-2, -3, 0], [2, 1, 2]], "nearest_image_Å": 13, "means_over_directions_in_r²SCAN": {"optical_permittivity": 2.4, "static_permittivity": 4.5, "mean_longitudinal_optical_phonon_meV": 124}, "masses_of_one_band_and_valley_in_HSE06": {"electron": {"density_of_states": 0.49, "harmonic_mean": 0.49}, "hole": {"density_of_states": 4.2, "harmonic_mean": 3.0}}}, "notes_on_the_results": {"notes_with_values_in_HSE06_unless_they_name_another_method": ["This Tc_Si(-2) lies 0.38 eV above the lowest that was found at that charge, and so is metastable. The level between the two charges' lowest states is at 7.66 eV from the valence band's edge.", "In HSE06, DD-r²SCAN, HISS and r²SCAN the charge correction of Tc_Si(-3) is large or fits poorly, so the level is less sure.", "A level that involves a strongly relaxed state can depend on the cell. "]}, "run_times": ["HSE06 relaxation and search for lower electronic states in our DFT code, 4 runs (144 atoms): 23 to 27 s each on one H100.", "HSE06 in our DFT code: both charges' relaxations, the points of both curves, and the searches for lower electronic states (144 atoms): 156 s on one H100.", "HSE06 relaxation of the perfect supercell, and band edges in the primitive cell, in our DFT code (144 atoms): 15 s on one H200.", "HSE06 electron–phonon couplings with the band edges in our DFT code (144 atoms): 141 s on one H100.", "DD-r²SCAN in our DFT code: both charges' relaxations, the points of both curves, and the searches for lower electronic states (144 atoms): 275 s on one H100.", "DD-r²SCAN relaxation of the perfect supercell, and band edges in the primitive cell, in our DFT code (144 atoms): 14 s on one H200.", "HISS in our DFT code: both charges' relaxations, the points of both curves, and the searches for lower electronic states (144 atoms): 218 s on one H100.", "HISS relaxation of the perfect supercell, and band edges in the primitive cell, in our DFT code (144 atoms): 24 s on one H200.", "r²SCAN in our DFT code: both charges' relaxations, the points of both curves, and the searches for lower electronic states (144 atoms): 487 s on 32 vCPUs (Intel Xeon).", "r²SCAN relaxation of the perfect supercell, and band edges in the primitive cell, in our DFT code (144 atoms): 10 s on 32 vCPUs (AMD EPYC)."]}